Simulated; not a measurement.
{"formula": "MgV4Ir5", "space_group": "P4/mmm", "property": "magnetic moments under pressure", "method": {"name": "r²SCAN, from cells of slightly less and more volume with the shape and atoms relaxed, at 0 K", "program": "dft", "known_error": "In our tests of r²SCAN on three strongly magnetic metals, the net moment's fall with pressure was within 12% of the measured one in two of them, but three times too small in YFe₂, and in 29 crystals whose d ln m/d ln V was 1 or more, another meta-GGA found no magnetic order in half, and typically differed by a factor of two in the rest."}, "notes": ["The values leave out spin–orbit coupling.", "The remaining notes are on the crystal's structure and ground state.", "r²SCAN can give a metal moments that are too large, or that the real one lacks, and can choose the wrong order."], "caution": "The crystal's structure or ground state is in some doubt; see the notes after the results.", "values": {"log_moment_slope_with_log_volume": 3.65, "hydrostatic_bulk_modulus_GPa": 232}, "structure": {"cell": {"a": 2.806, "c": 17.842}, "sites": [["Mg", "1a", 0, 0, 0], ["V", "2g", 0, 0, 0.1997], ["V", "2g", 0, 0, 0.4003], ["Ir", "1d", 0.5, 0.5, 0.5], ["Ir", "2h", 0.5, 0.5, 0.1091], ["Ir", "2h", 0.5, 0.5, 0.3024]], "relaxed_in": "r²SCAN", "starting_structure": "a calculated one from the Alexandria database"}, "ground_state": {"method": "r²SCAN", "program": "dft", "energy_above_hull_meV_per_atom": 40, "magnetic_order": "ferrimagnetic", "kind_of_order_is_decided_in_this_method": false}, "notes_on_the_results": {"notes": ["With 2% less and more volume (steps of 0.02 in ln V), and the shape and atoms relaxed, in the same magnetic order, the pressure changes by +4.89 and −4.39 GPa, which is a bulk modulus of 232 GPa. Each 1% of volume changes a by 0.30% and c by 0.40%.", "The integral of the spin density's size, which is 0.40 μB per atom, changes by −6.73% when squeezed and by +7.87% when stretched, so d ln m/d ln V is 3.65. The net moment changes by −0.089 and +0.137 μB per formula unit.", "The remaining notes are on the crystal's structure and ground state.", "The magnetic order is undecided, since the lowest states are too close to rank with confidence."]}, "run_times": {"this_property": ["r²SCAN relaxation in a fixed cell, 7 runs (10 atoms, 676 k-points, spin-polarised): from 36 s (2 steps) to 79 s (4 steps) on 16 vCPUs (Intel Xeon), summing to 6.0 min."]}}